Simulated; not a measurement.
{"property": "core-level binding energies and their shifts (XPS)", "surface": "Si₀.₅Ge₀.₅(100)-(2×1), with one H on each dimer atom", "species": "Ru(C6H6)(chd) ((benzene)(1,3-cyclohexadiene)ruthenium), after a reaction on the surface. It has become C12H15Ru (with H from the slab, bonded to the surface's Si). Within the adsorbate 3 Ru–C bonds opened. Within the slab 1 Si–H bond opened.", "structure_from": "r²SCAN+rVV10 in our DFT code relaxed it, after a search with a learned potential. That search was for the whole adsorbate and met this product on the way, so other products may lie lower, and the barrier to it wasn't calculated. In that functional it lies at -0.62 eV from the clean slab and the free adsorbate.", "series": ["Core levels of the products of the adsorption of compounds of Ru on Si₀.₅Ge₀.₅(100)-(2×1), with one H on each dimer atom, changing the ligands", "Core levels of the products of the adsorption of Ru(C6H6)(chd) on H-ended (100) faces, changing the semiconductor"], "slab": "The slab was cut from the bulk crystal, with 7 atomic layers and an H-capped back. The lowest 2 layers and their H are held. Here its cell has 28 Si, 28 Ge, 38 H, Ru and 12 C in all, on 1.22 nm², which makes 0.82 of the added species per nm². The alloy is one random arrangement, with each layer half Ge and every dimer Si–Ge, whereas Ge gathers at a real face.", "definition": "A binding energy is the energy that takes one electron out of that atom's core shell, with the other electrons relaxed and the nuclei held, as in the main line of an X-ray photoelectron spectrum (XPS). It counts from the clean face's vacuum level, with the substrate's own lines held where they are on the clean face, as spectra are aligned in practice. A measured spectrum counts from the sample's Fermi level, and so lies several eV lower, so it's the distances between the lines here, the substrate's included, that compare with one. A shift is this line less the other, so that a positive one is a higher binding energy. Its initial-state part is the change in the depth of the shell's Kohn–Sham level without a hole, and its final-state part is the rest, which is negative where the hole is better screened. Satellites, multiplets and vibrations are left out.", "method": "Plane-wave PAW DFT in VASP 6.6.1, in r²SCAN, HSE06 and PBEsol, all on that one structure, with a cutoff of 450 eV, real-space projectors, Gaussian smearing of 0.05 eV, a shifted 2×2 mesh, and the Coulomb kernel cut off across the vacuum. The PAW files are Si_GW, Ge_d, H, Ru and C. Each energy is the difference of two self-consistent total energies, with and without the hole (ΔSCF). The hole is spherical and has no spin, and the rest of the core is frozen. The runs have no spin. The electron leaves the slab. Our own classical correction turns the thin slab, with a hole in every cell, into a thick solid with one hole. It treats the hole as a charge in a layered dielectric (after Komsa and Pasquarello, Phys. Rev. Lett. 110, 095505, 2013), whose permittivity is the slab's own answer to a field in r²SCAN. With a hole the bands' fillings are held, with few or no empty bands, so VASP's warnings of too few bands and of their order are expected. The energy is minimised until a step gains under 3 meV, or for at most 16 steps (twice, if those still gain over 30), in PBEsol from the ground state's orbitals, and then in each other functional from the last one's. That aims at the state which grows out of the ground state, though where the hole pulls an empty level down, electrons can drift into it. Ge's 3d shell is in the valence, so a hole in its 3p shell stands in for one in 3d. HSE06 took one point of that mesh, plus r²SCAN's change from there to the whole mesh. Charges are Bader's, from critic2, and count the hole's own. They're only a rough guide to a shift, since a hole makes its atom's basin swell, and the border between two atoms of one element moves easily. So a species' gain of Bader electrons overstates what the hole draws from the slab, most of all where its atom is bonded to the surface. A bond here is a distance within about 0.4 Å of the sum of two covalent radii.", "scale": "The calculation gives only differences, so each functional is made to match one measured line of each element, which no shift depends on: Ru 3d5/2 at 280 eV from the Fermi level in ruthenium (as given by the X-Ray Data Booklet), with HSE06 made to match r²SCAN on RuCp2 gas instead; C 1s at 290.84 eV in CH4 gas (as given by Wang and Chong, 2025); Si 2p3/2 at 107.1 eV in SiH4 gas (our estimate from the 107.3 eV that Ozaki et al., 2016 give for Si 2p, which we take for the doublet's centre); Ge 3d5/2 at 36.85 eV in GeH4 gas (our estimate from the unresolved doublet's 36.9 eV in Perry and Jolly, 1973, on a later calibration). ", "known_errors": "Our lab check was on bare and ended faces of Si, Ge, diamond and SiC, small organic molecules on Si and Ge, and bare III–V faces. r²SCAN missed 31 measured shifts between two lines of one element in one sample by 0.12 eV on average, or 25% of their mean size (HSE06 by 0.12 eV and PBEsol by 0.14 eV), and by 0.6 at most, and had the right sign in 24 of the 25 of 0.2 eV or more. It missed 6 distances between lines of unlike elements by 0.17 eV on average, or 0.06% (HSE06 by 0.16 eV and PBEsol by 0.24 eV), and by 0.3 at most. In a change of those from one species or surface to another it missed by 0.23 eV, or 25% of the changes' mean size. That met our own marks. It had no case like this one, with such a species on this sort of substrate, so these values' errors may be larger. A transition metal's own line in a compound is less sure: r²SCAN missed 6 measured shifts of Ti, Cr, Fe and Co between gases by 0.45 eV on average, or 18% (HSE06 by 0.30 eV). The scale of Ru is set in a metallic crystal, and carries over to other materials less well. On such scales r²SCAN's binding energies of gases were off from measurements by -0.1 to +0.1 eV for Sn, -1.2 to -0.3 eV for Ti, -1.1 to -0.3 eV for Cr, +0.3 to +0.4 eV for Fe and +0.2 to +0.9 eV for Co (at most 0.3%), and no other element was tested. A distance between such a line and another element's has that error too, and shifts between like compounds should be surer. On the molecules by which we chose the PAW files, r²SCAN's shifts differed on average from those of all-electron PySCF, whose whole core relaxes, by 0.34 eV for Ru (5%; 3 molecules; 0.07 eV in the final-state part alone), 0.05 eV for C (1%; 10 molecules; 0.03 eV in the final-state part alone), 0.18 eV for Si (7%; 6 molecules; 0.11 eV in the final-state part alone) and 0.04 eV for Ge (1%; 5 molecules; 0.10 eV in the final-state part alone). In tests on a few insulators and semiconductors, a line moved by 0.03 eV on average and 0.16 at most with the holes twice as far apart, at the same coverage (21 holes, in PBEsol); by 0.03 eV on average and 0.10 at most with a thicker slab (9 holes, in PBEsol); by 0.01 eV on average and 0.08 at most with a finer k-mesh (15 holes, in PBEsol); by 0.03 eV on average and 0.13 at most with a cutoff of 600 eV and exact projectors (9 holes, in r²SCAN). Between our thin slabs of one compound, the distance of the substrate's own lines from each other varies by up to about 0.4 eV (0.7 in SrTiO₃). No shift of a surface species from a free molecule was checked against measurements, and such a one also has the error of the face's vacuum level. The lines are for this coverage, and include the field of the species in the other cells. In three PBEsol tests outside metals, a quarter of the coverage moved a line by 0.14 to 0.37 eV, or 14 to 27% of the species' change to the vacuum level. A line also depends on its structure: bonds 0.02 Å shorter moved one molecule's Hf 4f by 0.22 eV.", "substrate": {"about": "Its own lines are of a hole on one atom near the clean slab's middle, which is only 4 Å under its outermost atoms, moved by their initial-state shifts to the mean of that element's atoms there.", "binding_energy_eV": {"Si 2p3/2": {"r²SCAN": 103.95, "HSE06": 104.0, "PBEsol": 104.08}, "Ge 3d5/2": {"r²SCAN": 33.63, "HSE06": 33.68, "PBEsol": 33.69}}, "standard_deviation_of_those_atoms'_levels_in_r²SCAN_eV": {"Si": 0.18, "Ge": 0.12}, "electronic_permittivity_in_the_slab's_middle_in_r²SCAN": 12.6, "change_of_the_vacuum_level_from_the_clean_face's_in_r²SCAN_eV": -0.92}, "lines": [{"line": "Ru 3d5/2", "atom": "Ru1", "which_is": "Ru in C12H15Ru, bonded to H and 7 C, and to Si of the surface", "atoms_like_it_with_itself": 1, "bond_lengths_ang": {"H": [1.64], "C": "2.12 to 2.57", "surface Si": [2.33]}, "height_over_the_clean_face's_outermost_heavy_atom_ang": 2.3, "binding_energy_eV": {"r²SCAN": 284.71, "HSE06": 284.59, "PBEsol": 284.55}, "shifts": [{"from": "free Ru(C6H6)(chd)'s Ru bonded to 10 C", "eV": {"r²SCAN": -0.64, "HSE06": -0.68, "PBEsol": -0.79}, "initial-state_part_in_r²SCAN_eV": 0.94, "final-state_part_in_r²SCAN_eV": -1.58}], "in_r²SCAN": {"bader_charge_without_and_with_the_hole_e": [0.22, -0.05], "species'_gain_of_bader_electrons_with_the_hole": 0.41, "correction_for_the_hole's_images_already_included_eV": 2.84}}, {"line": "C 1s", "atom": "C2", "which_is": "C in C12H15Ru, bonded to H, 2 C and Ru", "atoms_like_it_with_itself": 7, "bond_lengths_ang": {"H": [1.08], "C": [1.43, 1.43], "Ru": [2.12]}, "height_over_the_clean_face's_outermost_heavy_atom_ang": 1.2, "binding_energy_eV": {"r²SCAN": 289.36, "HSE06": 289.4, "PBEsol": 289.39}, "shifts": [{"from": "free Ru(C6H6)(chd)'s C bonded to H, 2 C and Ru (the mean of 2 such atoms, at 289.70 eV in r²SCAN)", "eV": {"HSE06": -0.32, "PBEsol": -0.47}, "initial-state_part_in_r²SCAN_eV": 1.31, "final-state_part_in_r²SCAN_eV": -1.65}], "in_r²SCAN": {"bader_charge_without_and_with_the_hole_e": [-0.22, -1.25], "species'_gain_of_bader_electrons_with_the_hole": 0.26, "range_of_the_like_atoms'_initial-state_shifts_from_this_one_eV": [-0.48, 0.12], "correction_for_the_hole's_images_already_included_eV": 2.86}}, {"line": "C 1s", "atom": "C3", "which_is": "C in C12H15Ru, bonded to 2 H and 2 C", "atoms_like_it_with_itself": 2, "bond_lengths_ang": {"H": [1.09, 1.1], "C": [1.51, 1.54]}, "height_over_the_clean_face's_outermost_heavy_atom_ang": 3.4, "binding_energy_eV": {"r²SCAN": 289.71, "HSE06": 289.71, "PBEsol": 289.7}, "shifts": [{"from": "free Ru(C6H6)(chd)'s C bonded to 2 H and 2 C", "eV": {"r²SCAN": -0.03, "HSE06": 0.0, "PBEsol": -0.15}, "initial-state_part_in_r²SCAN_eV": 1.3, "final-state_part_in_r²SCAN_eV": -1.33}], "in_r²SCAN": {"bader_charge_without_and_with_the_hole_e": [0.02, -1.08], "species'_gain_of_bader_electrons_with_the_hole": 0.22, "correction_for_the_hole's_images_already_included_eV": 3.07}}, {"line": "C 1s", "atom": "C4", "which_is": "C in C12H15Ru, bonded to H and 2 C", "atoms_like_it_with_itself": 3, "bond_lengths_ang": {"H": [1.08], "C": [1.39, 1.4]}, "height_over_the_clean_face's_outermost_heavy_atom_ang": 4.1, "doubt": "Its energy was slow to settle, probably as electrons drifted into a level that the hole pulls down. So every functional's value may include some or all of that transfer, and a measured line may be split, or lie higher. ", "binding_energy_eV": {"r²SCAN": 289.47, "HSE06": 289.6, "PBEsol": 289.43}, "shifts": [{"from": "free Ru(C6H6)(chd)'s C bonded to H, 2 C and Ru (the mean of 6 such atoms, at 290.33 eV in r²SCAN, which lie from 290.23 to 290.40)", "eV": {"r²SCAN": -0.86, "HSE06": -0.85, "PBEsol": -0.97}, "initial-state_part_in_r²SCAN_eV": 0.63, "final-state_part_in_r²SCAN_eV": -1.49}], "in_r²SCAN": {"bader_charge_without_and_with_the_hole_e": [-0.1, -1.23], "species'_gain_of_bader_electrons_with_the_hole": 0.29, "range_of_the_like_atoms'_initial-state_shifts_from_this_one_eV": [-0.3, 0.12], "correction_for_the_hole's_images_already_included_eV": 3.07}}, {"line": "Si 2p3/2", "atom": "Si5", "which_is": "surface Si bonded to Si and 2 Ge, and to Ru of the species", "atoms_like_it_with_itself": 1, "bond_lengths_ang": {"Si": [2.4], "Ge": [2.45, 2.46], "species Ru": [2.33]}, "height_over_the_clean_face's_outermost_heavy_atom_ang": 0.2, "binding_energy_eV": {"r²SCAN": 104.1, "HSE06": 104.19, "PBEsol": 104.22}, "shifts": [{"from": "the substrate's own line", "eV": {"r²SCAN": 0.15, "HSE06": 0.19, "PBEsol": 0.14}, "initial-state_part_in_r²SCAN_eV": 0.11, "final-state_part_in_r²SCAN_eV": 0.04}], "in_r²SCAN": {"bader_charge_without_and_with_the_hole_e": [0.71, -0.44], "correction_for_the_hole's_images_already_included_eV": 2.64}}], "agreement_of_the_functionals": {"shifts_whose_sign_they_agree_on": 4, "shifts_whose_sign_they_disagree_on": 0, "other_shifts_within_0.1_eV_of_zero_in_one_or_more": 1, "their_mean_span": "0.12 eV, or 31% of the shifts' mean size"}, "clean_face's_top_atoms'_binding_energies_in_r²SCAN_eV": ["Si bonded to H and 3 Ge, 0.0 Å deep: 104.17", "Si bonded to H, Si and 2 Ge, 0.1 Å deep: 104.14", "Si bonded to H, 2 Si and Ge, 0.1 Å deep: 104.13", "Si bonded to Si and 3 Ge, 1.3 Å deep: 103.95"], "structure": {"about": "In Å, with z along the outward normal. The atoms with lines are numbered, and the rest of the species and the slab's nearest atoms follow.", "cell_ang": [[11.067, 0.0, 0.0], [0.0, 11.067, 0.0], [0.0, 0.0, 26.0]], "atoms": ["Ru1 0.00 0.00 0.00", "C2 -1.25 1.31 -1.10", "C3 -0.85 2.61 1.06", "C4 -0.68 -2.67 1.77", "Si5 0.69 -0.49 -2.17", "H 1.47 0.39 -0.59", "C 0.32 -2.42 0.82", "C -0.77 -1.91 2.93", "C 0.08 -0.82 3.08", "C 1.10 -0.56 2.15", "C 1.31 -1.44 1.06", "H 0.43 -3.09 -0.03", "H -1.38 -3.48 1.59", "H -1.52 -2.13 3.67", "H -0.02 -0.18 3.95", "H 1.82 0.22 2.36", "H 2.26 -1.48 0.55", "C -1.88 1.67 1.72", "C -2.02 0.36 0.97", "C -2.09 0.37 -0.43", "C -0.38 2.07 -0.26", "H -1.29 3.60 0.90", "H 0.01 2.76 1.71", "H -1.59 1.46 2.76", "H -2.86 2.15 1.77", "H -2.50 -0.45 1.50", "H -2.64 -0.38 -1.00", "H -1.23 1.37 -2.18", "H 0.38 2.66 -0.77", "H 2.91 -2.73 -1.00", "Si 1.53 1.25 -3.60", "Ge -1.15 -1.43 -3.49", "Ge 2.38 -2.26 -2.37", "H -2.98 3.20 -0.89", "H 2.95 2.64 -0.94", "H -0.11 5.59 -0.99", "H -2.63 -3.03 -0.91", "Ge -3.28 3.44 -2.38", "H -5.67 0.12 -0.96", "Ge 3.34 2.26 -2.38", "Si -0.46 6.00 -2.39", "Si -1.39 4.25 -3.64", "Si 0.08 2.75 -4.81", "Ge -4.17 1.48 -3.55", "Ge -2.19 -3.34 -2.36", "Ge -2.70 -0.04 -4.84"]}, "run_times": ["the ground state of a slab in VASP, in PBEsol and then r²SCAN, with its answer to a field (107 atoms): 1,037 s on 16 vCPUs (AMD EPYC).", "the ground state of a slab in VASP, in PBEsol and then r²SCAN and then HSE06 (107 atoms): 2,226 s on 16 vCPUs (Intel Xeon).", "a core hole of a slab in VASP, in PBEsol and then r²SCAN, 5 runs (107 atoms): 453 to 585 s each on 16 vCPUs (AMD EPYC, Intel Xeon).", "a core hole of a slab in VASP, in PBEsol and then r²SCAN and then HSE06, 5 runs (107 atoms): 1,122 to 1,582 s each on 16 vCPUs (AMD EPYC, Intel Xeon)."]}